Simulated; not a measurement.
{"formula": "ZrMnNiAl5", "space_group": "I4mm", "property": "orbital make-up of the electronic states", "method": {"name": "r²SCAN, with Löwdin's projections of the states", "program": "our DFT code", "known_error": "In our tests on 61 crystals, our DFT code and VASP agreed within 0.05 eV on a centre and 1 point on a share nine times in ten, but another choice of orbitals often changes a share by 10 to 60% of itself, and typically moves a centre by 0.1 eV, or by 0.3 for an early metal's d and 0.7 for a metal's p."}, "notes": ["Our DFT code projects the states on free atoms' orbitals, made orthogonal by Löwdin's method, and our own script averages over energy, so counts and shares are approximate.", "A shell's centre is the mean energy of the middle 80% of its filled states, over all its element's atoms, and its marks are the means around their 10% and 90% points. Its count includes its share of the bonds, so a formally empty shell has one too.", "Energies are from the Fermi level, and states are counted down to −12 eV, or −17 for Zr 4d and Al 3p. A shell may have gaps between its marks, so its centre is a mean and needn't be a level. Weight in a distant band can pull a mark far out, and the centre too.", "Densities of states are of both spins, and are converged to about 5%, except beside narrow peaks and in dips. Those at the Fermi level are averaged over about 0.1 eV, so beside a steep edge they take in its tail.", "The rest of the states lies in shells that aren't named, such as most elements' outer s, or in no orbital, as between the atoms. Most metals' empty p shells aren't projected on, so their neighbours' counts and shares take in part of that weight.", "The remaining notes are on the crystal's structure and ground state.", "r²SCAN can give a metal moments that are too large, or that the real one lacks, and can choose the wrong order."], "structure": {"cell": {"a": 4.012, "c": 14.897}, "sites": [["Zr", "2a", 0, 0, 0], ["Mn", "2a", 0, 0, 0.241], ["Ni", "2a", 0, 0, 0.7574], ["Al", "2a", 0, 0, 0.4927], ["Al", "4b", 0, 0.5, 0.1405], ["Al", "4b", 0, 0.5, 0.3533]], "relaxed_in": "r²SCAN", "starting_structure": "a calculated one from the Open Quantum Materials Database"}, "values": {"filled_shells": {"Zr 4d": {"electrons_per_atom": 3.5, "centre_eV": -2.4, "lower_mark_eV": -5.6, "upper_mark_eV": -0.6}, "Mn 3d": {"electrons_per_atom": 5.9, "centre_eV": -2.77, "lower_mark_eV": -4.7, "upper_mark_eV": -0.7}, "Ni 3d": {"electrons_per_atom": 8.9, "centre_eV": -2.42, "lower_mark_eV": -3.9, "upper_mark_eV": -1.2}, "Al 3p": {"electrons_per_atom": 2.2, "centre_eV": -3.91, "lower_mark_eV": -7.8, "upper_mark_eV": -1.2}}, "states_at_the_fermi_level_per_eV_per_atom": 0.57, "mean_states_per_eV_per_atom_in_ranges_from_the_fermi_level": {"−1.5 to 0 eV": 0.45, "−0.3 to 0 eV": 0.42, "0 to 0.3 eV": 0.5, "0 to 1.5 eV": 0.44}, "shares_at_the_fermi_level_percent": {"Mn 3d": 37, "Al 3p": 23, "Ni 3d": 17, "Zr 4d": 15, "the rest": 9}, "states_at_the_fermi_level_per_eV_per_atom_of_its_element": {"Zr 4d": 0.68, "Mn 3d": 1.66, "Ni 3d": 0.75, "Al 3p": 0.2}}, "ground_state": {"method": "r²SCAN", "program": "our DFT code", "energy_above_hull_meV_per_atom": 55, "magnetic_order": "ferromagnetic"}, "notes_on_the_results": {"notes": ["Within 1.5 eV of the Fermi level the density of states, per eV and atom and averaged over about 0.1 eV, is highest (0.66) at the lower end of that range. Within 1.5 eV of the Fermi level it is lowest (0.31) at +0.70 eV."]}, "run_times": {"this_property": ["Our DFT code, r²SCAN single point with density of states (8 atoms, 9×9×9 k-mesh, 17×17×17 k-mesh for the density of states, spin-polarised): 54 s on 16 vCPUs (AMD EPYC)."]}}